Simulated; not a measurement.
{"formula": "Sr2Ga2Ge", "space_group": "C2/m", "property": "plasma frequency and Fermi velocity", "method": {"name": "r²SCAN", "program": "The DFT code and BoltzTraP2 26.3.1", "known_error": "In our tests on 28 metals, its plasma frequencies missed the measured ones by 13% in the median and were mostly too high, most of all in the magnets Fe and FeSn, at 1.7 and 2.6 times the measured."}, "notes": ["BoltzTraP2 interpolated the bands from 1662 irreducible k-points. The sums over the Fermi surface are at 300 K, without spin–orbit coupling. The plasma frequency is Drude's, unscreened. All electrons are taken to have one mean free path λ, which isn't calculated. Correlations that make electrons heavier are left out."], "structure": {"cell": {"a": 12.101, "b": 4.245, "c": 11.467, "beta": 113.13}, "sites": [["Sr", "4i", 0.1028, 0, 0.3972], ["Sr", "4i", 0.2879, 0, 0.8557], ["Ga", "4i", 0.0271, 0, 0.9099], ["Ga", "4i", 0.3825, 0, 0.384], ["Ge", "4i", 0.4317, 0, 0.1836]], "relaxed_in": "r²SCAN", "starting_structure": "a calculated one from the Alexandria database"}, "values": {"plasma_frequency_eV": 2.65, "rms_fermi_velocity_1e5_m_per_s": 5.45, "resistivity_times_mean_free_path_1e-16_ohm_m2": 39.2, "lowest_plasma_frequency_eV": 1.13, "highest_plasma_frequency_eV": 4.0, "resistivity_times_mean_free_path_along_best_axis_1e-16_ohm_m2": 17.8, "resistivity_times_mean_free_path_along_worst_axis_1e-16_ohm_m2": 170}, "ground_state": {"method": "r²SCAN", "program": "dft", "energy_above_hull_meV_per_atom": 83, "magnetic_order": "none"}, "notes_on_the_results": {"notes": ["The plasma frequency is 4.00 eV along b, 1.96 at 12° from a and 1.13 at 12° from the normal to the ab plane, with a root mean square of 2.65. On their own k-mesh, these sums have 0.25 states per eV and atom at the Fermi level.", "The resistivity times λ is 17.8 × 10⁻¹⁶ Ω m² along b, 68.8 at 9° from a and 170 at 9° from the normal to the ab plane, with a harmonic mean of 39.2."]}, "run_times": {"this_property": ["r²SCAN single point with band energies, 7 runs (10 atoms, 180 k-points): from 11 s (bands at 82 k-points) to 2.3 min (bands at 1,662 k-points) on 16 vCPUs, summing to 4.5 min.", "BoltzTraP2, band interpolation and Boltzmann transport, 4 runs (10 atoms, 5 bands): from 3 s (82 irreducible k-points) to 11 s (1,662 irreducible k-points) on 4 vCPUs (AMD EPYC), summing to 21 s.", "Together these used 74 vCPU-minutes."]}}